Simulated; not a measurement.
{"formula": "CePuBr6", "space_group": "C2/m", "property": "one free layer's structure and bands, and the energy to peel it off the crystal", "method": {"name": "r²SCAN+rVV10, with HSE06 for the gap that is marked so", "program": "dft", "known_error": "Layers with moments or a Hubbard U are all but untested against measurement, and in our tests of r²SCAN+rVV10 on others its exfoliation energies lay within the wide scatter of measurements for three crystals and 35% under the one measurement for a fourth, the gaps of 11 monolayers were on average a fifth narrower than tunnelling spectra give on a substrate (which itself narrows them), and the ionisation energies of three dichalcogenides were within 0.15 eV of the usual values on a substrate, so that with the narrow gaps their affinities came out 0.4 to 0.6 eV too large, while wide-gap BN's ionisation energy was 1.5 eV too small. Those tests were all without HSE06."}, "notes": ["Here k is in the reciprocal vectors of the layer's cell.", "The f electrons may fill other orbitals in each run in HSE06 or with spin–orbit coupling, which isn't checked, so those gaps are less sure.", "The layer's other figures leave out spin–orbit coupling.", "The free layer keeps the order of spins that it has within the crystal, and no other was tried.", "The shortest contact between the crystal's layers is Br–Br.", "The layer was relaxed with about 14 Å of vacuum between its images, keeping its symmetry, and wasn't tested for distortions or unstable vibrations. Its cell is converged to about 0.3% by its stress, with any steps made between relaxations in fixed cells.", "The space group and the ground state are the bulk crystal's, as are the sizes of the errors in the later notes, though their warnings about the method hold for the layer too.", "The remaining notes are on the crystal's structure and ground state.", "r²SCAN leaves the 4f electron of trivalent Ce at the Fermi level, which can make an insulator a metal. A partly filled 4f shell has several states in r²SCAN, and a calculation can end in one that is up to 0.1 eV per atom above the lowest.", "A partly filled 5f shell has several states in r²SCAN, and a calculation can end in one that is up to 0.1 eV per atom above the lowest, with another gap and another ranking of the magnetic orders.", "r²SCAN puts the filled 5f levels of plutonium too high and the empty ones too low, so the real gap may be much wider than r²SCAN's, as it was by 1.5 to 2 eV in our tests of three dioxides.", "r²SCAN+rVV10 can choose the wrong magnetic order, or give one to a crystal that really has none."], "caution": "Some of these results are doubtful; see the notes after them.", "structure": {"free_layer": {"layer_group_in_its_standard_setting": "p112/m", "cell": {"a": 7.186, "b": 7.188, "gamma": 106.59}, "columns": ["element", "x", "y", "height_Å", "moment_within_its_sphere_μB"], "atoms": [["Ce", 0.0, 0.0, 0.0, 1.0], ["Pu", 0.5, 0.5, 0.0, 4.8], ["Br", 0.2561, 0.2532, -1.947, -0.02], ["Br", 0.7439, 0.7468, -1.947, -0.02], ["Br", 0.248, 0.7462, 0.0, -0.02], ["Br", 0.752, 0.2538, 0.0, -0.02], ["Br", 0.2561, 0.2532, 1.947, -0.02], ["Br", 0.7439, 0.7468, 1.947, -0.02]], "relaxed_in": "r²SCAN+rVV10"}, "bulk_crystal": {"cell": {"a": 7.186, "b": 11.661, "c": 7.188, "beta": 106.59}, "sites": [["Ce", "2a", 0, 0, 0], ["Pu", "2d", 0, 0.5, 0.5], ["Br", "4i", 0.2483, 0, 0.7459], ["Br", "8j", 0.2559, 0.1666, 0.2522]], "relaxed_in": "r²SCAN+rVV10", "starting_structure": "a calculated one from the Alexandria database"}}, "values": {"exfoliation_energy_meV_per_Å2": 13.1, "exfoliation_energy_meV_per_atom": 81, "layer_band_gap_eV": 0.68, "layer_gap_is_direct": null, "layer_least_direct_gap_within_one_spin_eV": 0.7, "layer_least_direct_gap_at": "k = (0, 0.5)", "layer_band_gap_hse06_eV": 3.43, "layer_band_gap_with_spin_orbit_eV": 0.38, "layer_ionisation_energy_eV": 5.74, "layer_electron_affinity_eV": 5.06, "layer_magnetic_order": "ferromagnetic", "layer_net_moment_μB_per_formula_unit": 6.0, "layer_thickness_between_outermost_nuclei_Å": 3.89, "layer_strain_when_freed_percent": 0.0, "layer_spacing_in_the_crystal_Å": 5.83, "shortest_contact_between_layers_Å": 3.89}, "ground_state": {"method": "r²SCAN+rVV10", "program": "dft", "energy_above_hull_meV_per_atom": 81, "magnetic_order": "ferromagnetic", "kind_of_order_is_decided_in_this_method": false}, "notes_on_the_results": {"notes": ["The layer's gap comes out indirect, with its valence top at k = (0.5, −0.5) and its conduction bottom at k = (0, 0.5), but by under 0.1 eV, too little for the method to settle.", "In HSE06, by the DFT code, at the same positions and without spin–orbit coupling, the layer's gap is 3.43 eV. The crystal's gap in HSE06 is 3.35 eV.", "In the DFT code's r²SCAN+rVV10, the layer's gap is 0.38 eV with spin–orbit coupling and 0.68 eV without. The gaps alone don't show whether it has inverted the bands. The run with the coupling was started with the spins along the layer's normal.", "The layer keeps about the crystal's gap, which suggests that its f electrons fill the same orbitals. If they don't, the exfoliation energy may be far off.", "The remaining notes are on the crystal's structure and ground state.", "The ground state's moments on plutonium are the spins alone, without the orbital moments that spin–orbit coupling brings. The real moments on plutonium, and their order, may be quite different, or they may vanish.", "The magnetic order is undecided, since the lowest states are too close to rank with confidence.", "The magnetic order is in doubt, since the runs that ranked the orders may have filled the orbitals differently."]}, "run_times": {"this_property": ["r²SCAN+rVV10 single point, 5 runs (8 atoms, spin-polarised): from 1.7 min (25 k-points, cell with vacuum) to 7.0 min (175 k-points) on 16 vCPUs (Intel Xeon), summing to 22 min.", "r²SCAN+rVV10 relaxation in a fixed cell, 4 runs (8 atoms, 25 k-points, spin-polarised, cell with vacuum): from 3.2 min (4 steps) to 5.3 min (3 steps) on 16 vCPUs (Intel Xeon), summing to 16 min.", "r²SCAN+rVV10 single point with band energies, 5 runs (8 atoms, spin-polarised, cell with vacuum): from 97 s (25 k-points, bands at 55 k-points) to 4.0 min (16 k-points, bands at 14 k-points) on 16 vCPUs (Intel Xeon), summing to 11 min.", "HSE06 single point with band energies, 2 runs (8 atoms, 10 k-points, spin-polarised, cell with vacuum): 8.1 min (bands at 8 k-points) and 9.3 min (bands at 7 k-points) on 32 vCPUs.", "HSE06 single point with band energies, 2 runs (8 atoms, 3×3×3 k-mesh, bands at 3 k-points, spin-polarised): 2.1 to 2.8 min each on 16 vCPUs (Intel Xeon).", "PBEsol+U single point, 4 runs (8 atoms, spin-polarised): from 13 s to 2.5 min (both of those: 4 k-points, cell with vacuum) on 4 vCPUs (Intel Xeon), summing to 4.0 min.", "PBEsol+U search for the lowest filling of the orbitals, 2 runs (8 atoms, spin-polarised, light settings): 85 s (8 k-points) and 1.7 min (4 k-points, cell with vacuum) on 4 vCPUs (Intel Xeon).", "r²SCAN+rVV10+SOC single point with band energies, 2 runs (8 atoms, 16 k-points, cell with vacuum): 4.3 min (bands at 14 k-points) and 7.1 min (with a search for the band edges over many further k-points) on 16 vCPUs (Intel Xeon).", "Together these used 27 vCPU-hours."]}}